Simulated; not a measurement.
{"formula": "Na3IO4", "space_group": "Pmn2_1", "property": "relaxed structure and formation energy", "method": {"name": "r²SCAN", "program": "dft", "known_error": "On oxides and halides in our tests, it missed measured formation enthalpies by 0.07 eV per atom and volumes by 1% on average. Its competing phases and elements may have used any of our builds. Put on one zero, their energies agreed within 0.13 meV per atom in nine of ten, but about one magnetic run in fifty ended in another state."}, "notes": ["A learned potential took the relaxation's first steps, and DFT finished it. No distortion of lower symmetry was looked for, except any that an order of spins or orbitals brings, so the crystal may be unstable against one.", "The values with spin–orbit coupling rest on a further run, with no atom moved. All the others leave it out.", "The hull is built from a list of measured and predicted phases of these elements, in the same method. Most of those were relaxed by a learned potential and then loosely by DFT, which in a few left the potential's cell as it was.", "A label such as Na1 counts that element's sites, in the structure's order.", "The formation energy is relative to bcc Na, solid I₂ and O₂ molecules.", "Our list of phases has no other structure of this formula, so none was compared.", "The gap in r²SCAN is typically 20 to 30% too narrow, by our tests."], "values": {"formation_energy_eV_per_atom": -1.303, "energy_above_hull_meV_per_atom": 54, "cohesive_energy_eV_per_atom": 3.28, "band_gap_eV": 2.39, "gap_is_direct": true, "least_direct_gap_eV": 2.39, "density_g_per_cm3": 3.99, "volume_Å3_per_atom": 13.51, "magnetic_order": "none", "formation_energy_with_spin_orbit_eV_per_atom": -1.295, "band_gap_with_spin_orbit_eV": 2.37, "least_direct_gap_with_spin_orbit_eV": 2.37, "dimensions_of_bonding": 3, "is_polar": true, "nearest_neighbours_Å": {"I–O": 1.86, "Na–O": 2.33}, "neighbours": {"Na1": "6 O at 2.43 to 2.56 Å [NaO₆ octahedron, angles 67 to 114°]", "Na2": "6 O at 2.33 to 2.50 Å [NaO₆ octahedron, angles 69 to 100°]", "I": "4 O (2 at 1.86 and 2 at 1.97 Å)", "O1": "1 I at 1.86 Å and 4 Na (2 at 2.33, 1 at 2.45 and 1 at 2.55 Å)", "O2": "1 I at 1.86 Å and 4 Na (2 at 2.33, 1 at 2.43 and 1 at 2.56 Å)", "O3": "1 I at 1.97 Å and 5 Na at 2.43 to 2.55 Å"}, "shortest_distances_of_other_pairs_Å": {"Na–Na": 3.3}, "lowest_mixture_of_other_formulas": [{"formula": "Na5IO6", "space_group": "C2/m", "share_of_atoms": 0.75, "formation_energy_eV_per_atom": -1.462, "structure_is_from": "the Materials Project"}, {"formula": "NaIO3", "space_group": "Pnma", "share_of_atoms": 0.208, "formation_energy_eV_per_atom": -0.956, "structure_is_from": "the Materials Project"}, {"formula": "NaI", "space_group": "Fm-3m", "share_of_atoms": 0.042, "formation_energy_eV_per_atom": -1.484, "structure_is_from": "the Materials Project"}], "energy_above_that_mixture_meV_per_atom": 54}, "structure": {"cell": {"a": 9.038, "b": 4.885, "c": 4.894}, "sites": [["Na", "2a", 0, 0.24, 0], ["Na", "4b", 0.2499, 0.2508, 0.4964], ["I", "2a", 0, 0.7584, 0.4851], ["O", "2a", 0, 0.1376, 0.5106], ["O", "2a", 0, 0.7265, 0.107], ["O", "4b", 0.2176, 0.7538, 0.4896]], "relaxed_in": "r²SCAN", "before_relaxation": {"source": "a calculated one from the Alexandria database", "space_group": "Pmn2_1", "cell": {"a": 9.26, "b": 4.954, "c": 4.96}, "sites": [["Na", "2a", 0, 0.2413, 0], ["Na", "4b", 0.2499, 0.2504, 0.4976], ["I", "2a", 0, 0.761, 0.4831], ["O", "2a", 0, 0.1405, 0.5093], ["O", "2a", 0, 0.73, 0.1044], ["O", "4b", 0.2144, 0.7522, 0.4918]]}}, "notes_on_the_results": {"notes": ["Through its 6 O, Na1 shares edges with 8 Na and 1 I, and corners with 4 Na (Na–O–Na 156 to 157°) and 4 I. Through its 6 O, Na2 shares edges with 8 Na and 2 I, and corners with 6 Na (Na–O–Na 152 to 166°) and 2 I. Through its 4 O, I shares edges with 5 Na, and corners with 8 Na.", "The relaxed crystal is itself among the listed phases, one from Alexandria.", "No moments survive from a start with parallel spins.", "The band gap is direct, at the zone-boundary point k = (0, 0.5, 0.5). Here k is in the reciprocal axes of the conventional cell."]}, "run_times": {"relaxation_and_ground_state": ["The learned potential PET-MAD, first guess at the structure, which DFT may not use (16 atoms): 13 s on 4 vCPUs (Intel Xeon).", "r²SCAN single point, 3 runs (16 atoms): from 11 s (36 k-points) to 25 s (180 k-points) on 4 vCPUs (Intel Xeon), summing to 59 s.", "r²SCAN relaxation (16 atoms, 48 k-points, 6 steps): 23 s on 4 vCPUs (Intel Xeon).", "r²SCAN single point with band energies (16 atoms, 48 k-points, bands at 86 k-points): 12 s on 16 vCPUs (Intel Xeon).", "r²SCAN single point with band energies, 2 runs (16 atoms, 48 k-points): 9 s (bands at 6 k-points) and 22 s (bands at 26 k-points) on 4 vCPUs (Intel Xeon).", "r²SCAN+SOC single point with band energies (16 atoms, 36 k-points, bands at 14 k-points): 16 s on 16 vCPUs (Intel Xeon).", "Together these used 16 vCPU-minutes."]}}